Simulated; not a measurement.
{"material": "amorphous SiO₂/largely crystalline HfO₂ with an oxide layer of 50% Ce and 50% Te", "family": "dipole layers between amorphous silica and largely crystalline hafnia", "design": {"dopant": "Ce", "codopant": "Te", "share": 50}, "added_cations_1e14_per_cm2": {"Ce": 3.63, "Te": 3.63}, "method": "Learned potentials made this structure. NEP89 quenched the two films, and PET-MAD relaxed them, and then, with every mass set to 25 u, melted the middle of the stack at 5000 K, held it at 3200 K for 4.5 ps, cooled it to 1400 K in 9 ps and then to 100 K, and relaxed it. r²SCAN at 500 eV (PAW, Γ point, dipole correction) then relaxed it for up to 12 steps, towards 0.12 eV/Å. Atoms tagged 0 stayed where the potentials put them, and those tagged 2 moved as one body. The undoped stacks' and crystalline oxides' values were calculated beforehand in the DFT code, with the same PAW files. A threshold shift is the vacuum step of a blank, which is the same stack with a layer of HfO₂, less this stack's.", "check_against_measurements": "This method missed its check: for six elements, differences between mean shifts were 0.32 V off, where 0.25 was allowed and predicting no change gives 0.44. That supports a large change's direction, and not its size. The other quantities are unchecked. No measured shift was compared for Ce. No measured shift was compared for Te.", "limits": "There is no silicon channel, gate metal or fixed charge, and the layer was put at the interface by hand. The potentials have no explicit long-range electrostatics. PET-MAD's energies favour large dipoles more than r²SCAN's do, so it probably exaggerates differences between layers. The slab's free faces can set its gap. The melt's height is fixed by an assumed volume for each oxide, which the added thickness mostly repeats.", "note": "This is one small glass. Its step scatters from glass to glass by 0.6 to 1.2 V, depending on the layer, so only the mean of many is a prediction. A state's shares are as the DFT code divides it among the atoms, and another division would give other shares.", "zero_of_the_shifts": "The blank only adds HfO₂ to HfO₂, which should shift nothing, yet its vacuum step lies 0.26 ± 0.05 V from that of the stack with no layer, for an unknown cause. So the zero of these shifts is unsure by about that much, and those from the blank were mostly more negative than the measured ones.", "threshold_shift_of_all_cells_V": {"mean": -0.607, "standard_error": 0.07, "cells": 121, "mean_from_the_stack_with_no_layer": -0.352}, "r2SCAN": {"vacuum_step_hafnia_less_silica_eV": -1.471, "slab_gap_eV": 1.777, "highest_filled_state_shares": {"Si": 0.0, "O": 0.92, "Hf": 0.04, "Ce": 0.01, "Te": 0.03}, "lowest_empty_state_shares": {"Si": 0.0, "O": 0.04, "Hf": 0.0, "Ce": 0.96, "Te": 0.0}, "threshold_shift_V": -0.55, "largest_force_left_eV_per_angstrom": 0.223, "dopants": {"Ce": {"effective_coordination_number": 4.85, "oxygen_bond_angstrom": 2.221, "share_of_its_oxygens_on_Si": 0.26, "share_of_its_oxygens_on_Hf": 0.58}, "Te": {"effective_coordination_number": 3.11, "oxygen_bond_angstrom": 1.904, "share_of_its_oxygens_on_Si": 0.54, "share_of_its_oxygens_on_Hf": 0.31}}, "Si_O_Si_bridges": 41, "oxygens_on_one_Si": 14, "O_O_bonds": 0}, "structure_from_the_learned_potentials": {"cell_angstrom": [10.5, 10.5, 30.0], "elements": "Si O O Si O O Si O O O O O O O O O O O Si Si O Si O O O O Si Si O O Si O O Si Si O Si O Si Si O O O O Si Si O O O O O O O Si Si O O O Si Si Si O O Si O O O Si O O O Si O Hf Hf O Hf O O O Hf O O Hf O O O O O O Hf Hf Hf O O O O Hf O Hf Hf O O Hf Hf O O Hf O Hf Hf O Hf O Hf O Hf O O O O O Hf O O Hf O O O Hf O O O O O O O O O O O Hf O Hf O O Ce Ce O Ce Te O Ce Te Te O O O O O O O Te O O O O O", "tags": "110110010111001001101111011001000100010100000111100100100011011010001010111222122112212221121211222211121221122221121111221122121121211221221112111111111111111111111111", "positions_angstrom": [[6.607, 0.352, 11.354], [3.372, 6.783, 9.79], [6.627, 9.704, 5.47], [8.835, 2.312, 11.884], [9.358, 6.037, 11.629], [6.718, 4.893, 7.664], [4.509, 2.993, 8.377], [5.879, 2.975, 9.272], [7.6, 8.615, 7.762], [6.764, 5.871, 12.211], [3.783, 7.918, 12.026], [6.755, 9.936, 10.003], [5.556, 5.339, 5.326], [1.045, 4.351, 5.987], [3.98, 9.979, 10.015], [8.348, 3.036, 8.327], [1.243, 9.675, 5.601], [7.665, 4.81, 10.086], [0.326, 5.961, 10.846], [0.204, 8.68, 6.377], [6.374, 9.917, 12.685], [3.777, 8.388, 13.622], [3.197, 9.889, 13.443], [10.492, 6.878, 9.551], [4.457, 6.346, 7.446], [9.667, 2.178, 13.272], [2.619, 7.607, 10.964], [7.862, 9.688, 6.546], [9.864, 2.401, 6.29], [0.898, 4.528, 10.476], [4.021, 10.445, 8.486], [7.293, 3.114, 5.879], [2.915, 6.08, 5.353], [0.742, 2.986, 9.974], [3.371, 5.82, 8.509], [4.822, 3.277, 6.797], [7.117, 3.914, 8.907], [3.04, 2.328, 13.136], [1.555, 5.878, 6.243], [7.834, 6.125, 11.008], [3.652, 4.265, 8.926], [3.831, 10.454, 5.366], [1.917, 5.953, 7.824], [3.85, 1.557, 8.576], [6.113, 4.17, 6.325], [9.16, 1.398, 14.64], [7.451, 7.406, 10.142], [1.316, 6.811, 16.492], [4.91, 1.292, 15.028], [1.891, 1.73, 6.219], [5.171, 9.845, 7.505], [1.769, 1.921, 10.576], [8.015, 0.734, 7.035], [0.844, 2.901, 6.723], [1.838, 6.247, 15.061], [9.223, 9.119, 5.869], [2.683, 10.059, 7.651], [0.941, 3.118, 8.337], [0.203, 8.493, 9.503], [7.772, 8.824, 9.407], [2.395, 0.167, 6.164], [1.513, 6.65, 11.682], [5.96, 9.176, 18.415], [8.362, 2.306, 6.856], [1.568, 8.795, 10.38], [4.749, 7.971, 5.447], [0.517, 7.113, 5.985], [4.431, 6.442, 5.832], [9.289, 9.18, 9.947], [0.293, 8.938, 7.984], [9.756, 2.68, 10.624], [5.069, 9.499, 5.906], [2.796, 7.313, 14.343], [5.887, 2.25, 20.43], [5.539, 4.703, 17.721], [3.552, 9.09, 22.854], [4.67, 7.342, 23.143], [6.035, 0.339, 24.615], [2.031, 4.063, 20.343], [3.551, 5.595, 22.855], [4.668, 0.34, 23.14], [7.269, 3.807, 20.836], [7.654, 3.384, 12.342], [7.333, 9.084, 24.244], [3.552, 2.092, 22.853], [2.056, 6.682, 20.124], [8.803, 5.588, 22.855], [6.079, 2.084, 22.657], [8.477, 0.334, 24.666], [7.643, 4.152, 17.852], [3.706, 3.069, 14.801], [2.085, 9.089, 24.248], [0.347, 5.576, 20.348], [3.228, 3.842, 24.667], [2.629, 2.397, 16.399], [4.597, 3.795, 21.123], [8.477, 3.833, 24.664], [4.667, 3.843, 23.141], [8.482, 7.336, 24.672], [7.33, 2.084, 24.241], [5.317, 8.98, 20.253], [0.538, 6.091, 14.024], [0.006, 2.346, 18.859], [2.082, 2.091, 24.243], [2.319, 7.483, 18.127], [0.786, 3.841, 24.617], [8.804, 9.084, 22.854], [1.707, 9.393, 20.628], [5.478, 3.505, 16.066], [9.921, 7.336, 23.146], [9.917, 3.836, 23.141], [0.833, 9.079, 22.664], [7.332, 5.585, 24.244], [0.835, 8.808, 18.956], [5.558, 8.287, 16.684], [3.234, 7.343, 24.674], [1.122, 2.286, 20.543], [10.09, 7.42, 21.046], [2.304, 0.732, 20.496], [5.115, 0.368, 20.952], [6.081, 9.082, 22.66], [6.04, 7.336, 24.617], [3.712, 5.422, 20.258], [5.158, 4.19, 13.68], [6.036, 3.839, 24.615], [2.082, 5.591, 24.247], [5.228, 2.953, 18.694], [0.829, 2.084, 22.659], [7.637, 1.582, 19.592], [8.627, 3.278, 19.435], [6.08, 5.586, 22.659], [8.749, 5.624, 19.75], [0.83, 5.585, 22.661], [10.035, 3.726, 21.033], [7.67, 2.058, 15.001], [3.228, 0.342, 24.665], [8.802, 2.083, 22.851], [7.254, 7.957, 20.524], [0.791, 7.335, 24.622], [0.786, 0.341, 24.616], [5.747, 5.592, 19.519], [7.085, 5.923, 20.841], [3.603, 5.641, 18.232], [9.918, 0.335, 23.142], [8.087, 0.961, 11.497], [4.704, 7.15, 21.105], [3.222, 0.761, 11.745], [9.024, 9.069, 19.806], [0.233, 5.119, 18.369], [8.815, 6.104, 17.412], [9.332, 5.311, 14.219], [8.809, 8.074, 17.989], [0.885, 3.213, 16.897], [6.243, 1.699, 16.246], [7.363, 9.073, 14.084], [3.658, 8.277, 16.968], [5.434, 1.448, 11.46], [3.389, 8.838, 19.634], [5.21, 8.258, 14.441], [9.771, 4.479, 15.873], [10.231, 0.1, 20.938], [2.467, 4.741, 15.209], [5.883, 4.074, 12.021], [6.816, 9.76, 15.768], [10.226, 1.677, 15.786], [6.329, 6.481, 16.933], [8.874, 10.34, 14.183], [8.573, 6.736, 15.15]]}, "structure_after_r2SCAN": {"cell_angstrom": [10.5, 10.5, 30.0], "elements": "Si O O Si O O Si O O O O O O O O O O O Si Si O Si O O O O Si Si O O Si O O Si Si O Si O Si Si O O O O Si Si O O O O O O O Si Si O O O Si Si Si O O Si O O O Si O O O Si O Hf Hf O Hf O O O Hf O O Hf O O O O O O Hf Hf Hf O O O O Hf O Hf Hf O O Hf Hf O O Hf O Hf Hf O Hf O Hf O Hf O O O O O Hf O O Hf O O O Hf O O O O O O O O O O O Hf O Hf O O Ce Ce O Ce Te O Ce Te Te O O O O O O O Te O O O O O", "tags": "110110010111001001101111011001000100010100000111100100100011011010001010111222122112212221121211222211121221122221121111221122121121211221221112111111111111111111111111", "positions_angstrom": [[6.554, 0.2, 11.401], [3.35, 6.754, 9.816], [6.627, 9.704, 5.47], [8.849, 2.068, 11.926], [9.287, 6.059, 11.675], [6.718, 4.893, 7.664], [4.509, 2.993, 8.377], [5.878, 2.974, 9.269], [7.6, 8.615, 7.762], [6.709, 5.725, 12.229], [3.632, 7.857, 12.106], [6.7, 9.863, 10.004], [5.556, 5.339, 5.326], [1.045, 4.351, 5.987], [3.956, 9.971, 10.012], [8.348, 3.036, 8.327], [1.243, 9.675, 5.601], [7.69, 4.779, 10.091], [0.215, 5.914, 10.846], [0.204, 8.68, 6.377], [6.193, 9.704, 12.665], [3.579, 8.382, 13.676], [3.102, 9.906, 13.452], [10.432, 6.819, 9.527], [4.457, 6.346, 7.446], [9.581, 1.867, 13.376], [2.535, 7.532, 10.984], [7.862, 9.688, 6.546], [9.864, 2.401, 6.29], [0.677, 4.442, 10.498], [4.021, 10.445, 8.486], [7.293, 3.114, 5.879], [2.915, 6.08, 5.353], [0.702, 2.909, 9.967], [3.371, 5.82, 8.509], [4.822, 3.277, 6.797], [7.117, 3.914, 8.907], [3.11, 2.442, 13.046], [1.555, 5.878, 6.243], [7.768, 6.077, 11.045], [3.652, 4.265, 8.926], [3.831, 10.454, 5.366], [1.917, 5.953, 7.824], [3.85, 1.557, 8.576], [6.113, 4.17, 6.325], [8.93, 1.045, 14.667], [7.382, 7.353, 10.163], [1.33, 6.444, 16.62], [4.733, 1.123, 15.059], [1.891, 1.73, 6.219], [5.171, 9.845, 7.505], [1.82, 1.932, 10.543], [8.015, 0.734, 7.035], [0.844, 2.901, 6.723], [1.929, 6.138, 15.143], [9.223, 9.119, 5.869], [2.683, 10.059, 7.651], [0.941, 3.118, 8.337], [0.155, 8.435, 9.486], [7.727, 8.764, 9.412], [2.395, 0.167, 6.164], [1.435, 6.548, 11.677], [5.854, 8.787, 18.665], [8.362, 2.306, 6.856], [1.505, 8.717, 10.386], [4.749, 7.971, 5.447], [0.517, 7.113, 5.985], [4.431, 6.442, 5.832], [9.245, 9.117, 9.937], [0.293, 8.938, 7.984], [9.79, 2.382, 10.663], [5.069, 9.499, 5.906], [2.486, 7.482, 14.457], [5.641, 1.831, 20.587], [5.291, 4.365, 17.914], [3.291, 8.65, 23.033], [4.408, 6.902, 23.322], [5.773, -0.101, 24.794], [1.793, 3.636, 20.517], [3.289, 5.156, 23.034], [4.406, -0.099, 23.319], [7.044, 3.352, 21.032], [7.742, 3.246, 12.263], [7.072, 8.644, 24.423], [3.291, 1.653, 23.032], [1.826, 6.257, 20.27], [8.541, 5.148, 23.034], [5.817, 1.645, 22.836], [8.216, -0.105, 24.845], [7.477, 3.721, 18.006], [3.704, 3.055, 14.776], [1.823, 8.649, 24.427], [0.127, 5.137, 20.489], [2.967, 3.403, 24.846], [2.34, 2.464, 16.214], [4.354, 3.362, 21.305], [8.216, 3.393, 24.844], [4.406, 3.404, 23.32], [8.22, 6.897, 24.851], [7.068, 1.644, 24.42], [5.116, 8.551, 20.48], [0.653, 5.662, 14.173], [-0.225, 1.881, 19.051], [1.82, 1.651, 24.422], [2.223, 7.119, 18.299], [0.524, 3.402, 24.796], [8.542, 8.644, 23.033], [1.472, 8.927, 20.813], [5.374, 3.253, 16.218], [9.66, 6.896, 23.325], [9.656, 3.396, 23.32], [0.571, 8.64, 22.842], [7.071, 5.146, 24.423], [0.652, 8.386, 19.11], [5.505, 7.976, 16.912], [2.972, 6.904, 24.853], [0.891, 1.862, 20.749], [9.864, 6.99, 21.202], [2.033, 0.286, 20.691], [4.883, -0.058, 21.128], [5.819, 8.643, 22.838], [5.779, 6.897, 24.796], [3.498, 5.007, 20.468], [5.461, 3.846, 13.818], [5.774, 3.4, 24.794], [1.82, 5.152, 24.426], [4.989, 2.61, 18.858], [0.567, 1.645, 22.838], [7.37, 1.167, 19.736], [8.394, 2.843, 19.619], [5.818, 5.147, 22.838], [8.541, 5.16, 19.923], [0.568, 5.145, 22.84], [9.802, 3.287, 21.206], [7.485, 1.798, 15.011], [2.966, -0.097, 24.844], [8.54, 1.644, 23.03], [7.025, 7.498, 20.753], [0.529, 6.896, 24.801], [0.525, -0.099, 24.795], [5.567, 5.166, 19.736], [6.916, 5.47, 21.056], [3.436, 5.286, 18.435], [9.656, -0.104, 23.32], [8.053, 0.732, 11.605], [4.426, 6.731, 21.287], [3.225, 0.763, 11.743], [8.806, 8.616, 19.96], [-0.006, 4.653, 18.499], [8.603, 5.623, 17.514], [9.401, 5.02, 14.306], [8.62, 7.596, 18.172], [0.552, 2.68, 17.046], [6.078, 1.44, 16.267], [7.04, 8.778, 14.106], [3.617, 7.907, 17.166], [5.469, 1.386, 11.506], [3.191, 8.442, 19.822], [5.008, 8.127, 14.484], [9.662, 4.055, 15.918], [9.965, -0.364, 21.109], [2.981, 4.922, 15.102], [5.943, 3.871, 12.082], [6.631, 9.439, 15.864], [9.923, 1.188, 15.922], [6.208, 6.121, 17.128], [8.572, 10.03, 14.179], [8.602, 6.382, 15.275]]}, "run_times": ["melt and quench of 2 cells with the learned potential PET-MAD, 64 runs (168 atoms): 3,313 to 7,117 s each on 4 vCPUs (AMD EPYC).", "r²SCAN relaxation, 127 runs (168 atoms): 425 to 18,325 s each on 16 vCPUs (AMD EPYC, Intel Xeon).", "HSE06 single point, 4 runs (168 atoms): 764 to 3,109 s each on 16 vCPUs (AMD EPYC, Intel Xeon)."]}